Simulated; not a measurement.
{"material": "amorphous Al₀.₇Zr₀.₃O₁.₂N₀.₃ on 4H-SiC", "family": "amorphous insulators on GaN and silicon carbide", "design": {"channel": "4H-SiC", "host": "Al", "guest": "Zr", "share": 0.3, "nitrogen": 0.2}, "what": "one periodic stack of amorphous Al₀.₇Zr₀.₃O₁.₂N₀.₃ and 4H-SiC(0001), with two interfaces", "formula": "Al31Zr13C120H24N15O62Si120", "method": "Quenched from the melt with the learned potential PET-MAD, and partly relaxed in r²SCAN with the channel's inner planes held. The barriers use this stack's line-up, HSE06 edges for the channel, and dielectric-dependent PBE0 edges for the vibrating glass. The channel is two mirrored halves, whose backs are capped with hydrogen and face each other across a gap.", "check_against_measurements": {"summary": "Barriers for holes were compared with 18 photoemission values from three groups, mostly of simple oxides on GaN. A change of insulator within one group's values was 0.63 eV off, against 1.03 eV for predicting no change, but among the metal oxides alone it was hardly better than predicting no change. Barriers for electrons failed the same check (1.6 eV off, no better than no change), and oxynitrides, the interface's own dipole and the other properties are unchecked.", "properties": {"barrier for holes": {"bar": "missed, with an error in a change of 0.63 eV, where 0.5 was allowed and predicting no change gives 1.03", "least_change_taken_as_resolved": "0.65 eV"}}, "failed": {"barrier for electrons": "an error in a change of 1.63 eV, against a bar of 0.50 and 1.60 for predicting no change"}}, "known_limit": "Against 12 measured cases on GaN and SiC, ten of this method's conduction edges were within about 0.8 eV, as often high as low. MgO's was about 3 eV too low, and that of an oxide of Al and Ti 1.5 eV too high. So a change in the barrier for electrons between insulators was no better than predicting none.", "caveats": ["By our own rule, a cell is partly crystallised if its cations' strongest Bragg peak is over half a perfect crystal's. Glassy ones have 0.15 to 0.4 of it, and some lie between.", "The hybrid's gaps of these glasses can miss those of real films by about 2 eV either way. Silica's is 9.9 eV against a measured 8.9 (Afanas'ev and Stesmans, 2000), and MgO's barriers on GaN are 2.3 eV for holes and 0.1 for electrons, against a measured 1.2 and 2.8 (Supardan and colleagues, 2019)."], "against_photoemission": "This very pair wasn't compared. In the check's Al₂O₃ on 4H-SiC, the insulator's conduction edge over the channel's valence edge is 0.82 eV below one group's measured value, and the barrier for holes is 0.71 eV above one group's measured value. Nitrogen moves the valence edge, and this design may miss by another amount.", "quench_ps": 13.8, "partly_crystallised": false, "strongest_bragg_peak_of_the_cations": 0.256, "barriers_ev": {"electrons": 0.583, "holes": 1.46}, "r2scan_gap_at_one_k_point_ev": 2.712, "largest_force_left_ev_angstrom": 0.123, "structure_from_learned_potential": {"lattice_angstrom": [[9.228, 5.328, 0.0], [-9.228, 5.328, 0.0], [0.0, 0.0, 45.19]], "sites_fractional": [["Si", 0.9967, 0.5011, 0.6084], ["Si", 0.1688, 0.8334, 0.6074], ["Si", 1.0, 0.0048, 0.6045], ["Si", 0.1646, 0.3312, 0.6071], ["Si", 0.3314, 0.6653, 0.6077], ["Si", 0.3315, 0.1681, 0.6066], ["Si", 0.5065, 0.5106, 0.6064], ["Si", 0.6664, 0.8406, 0.6052], ["Si", 0.498, 0.0023, 0.607], ["Si", 0.6659, 0.3337, 0.6071], ["Si", 0.8326, 0.6751, 0.6067], ["Si", 0.8312, 0.1704, 0.6059], ["C", 0.1652, 0.6658, 0.5935], ["C", 0.3316, 0.0015, 0.5923], ["C", 0.1668, 0.169, 0.5919], ["C", 0.3338, 0.5001, 0.5936], ["C", 0.496, 0.8341, 0.593], ["C", 0.5004, 0.3378, 0.594], ["C", 0.6688, 0.6733, 0.5918], ["C", 0.8341, 0.0055, 0.5918], ["C", 0.6644, 0.1685, 0.5924], ["C", 0.8318, 0.5043, 0.5936], ["C", 0.0013, 0.8361, 0.593], ["C", 0.0005, 0.337, 0.5933], ["Si", 0.1664, 0.6664, 0.5513], ["Si", 0.3328, 0.9999, 0.5509], ["Si", 0.1668, 0.1671, 0.5504], ["Si", 0.3333, 0.4999, 0.5512], ["Si", 0.4986, 0.8332, 0.551], ["Si", 0.5001, 0.3341, 0.5512], ["Si", 0.6671, 0.6674, 0.5503], ["Si", 0.8334, 0.0011, 0.5503], ["Si", 0.666, 0.167, 0.5508], ["Si", 0.8333, 0.5009, 0.5512], ["Si", 0.0004, 0.8333, 0.5508], ["Si", 0.0004, 0.3344, 0.5511], ["C", 0.1667, 0.5, 0.5369], ["C", 0.3333, 0.8333, 0.5369], ["C", 0.1667, 1.0, 0.5369], ["C", 0.3333, 0.3333, 0.5369], ["C", 0.5, 0.6667, 0.5369], ["C", 0.5, 0.1667, 0.5369], ["C", 0.6667, 0.5, 0.5369], ["C", 0.8333, 0.8333, 0.5369], ["C", 0.6667, 1.0, 0.5369], ["C", 0.8333, 0.3333, 0.5369], ["C", 0.0, 0.6667, 0.5369], ["C", 0.0, 0.1667, 0.5369], ["Si", 0.1667, 0.5, 0.495], ["Si", 0.3333, 0.8333, 0.495], ["Si", 0.1667, 1.0, 0.495], ["Si", 0.3333, 0.3333, 0.495], ["Si", 0.5, 0.6667, 0.495], ["Si", 0.5, 0.1667, 0.495], ["Si", 0.6667, 0.5, 0.495], ["Si", 0.8333, 0.8333, 0.495], ["Si", 0.6667, 1.0, 0.495], ["Si", 0.8333, 0.3333, 0.495], ["Si", 0.0, 0.6667, 0.495], ["Si", 0.0, 0.1667, 0.495], ["C", 0.1667, 0.6667, 0.481], ["C", 0.3333, 0.0, 0.481], ["C", 0.1667, 0.1667, 0.481], ["C", 0.3333, 0.5, 0.481], ["C", 0.5, 0.8333, 0.481], ["C", 0.5, 0.3333, 0.481], ["C", 0.6667, 0.6667, 0.481], ["C", 0.8333, 0.0, 0.481], ["C", 0.6667, 0.1667, 0.481], ["C", 0.8333, 0.5, 0.481], ["C", 0.0, 0.8333, 0.481], ["C", 0.0, 0.3333, 0.481], ["Si", 0.1667, 0.6667, 0.4393], ["Si", 0.3333, 0.0, 0.4393], ["Si", 0.1667, 0.1667, 0.4393], ["Si", 0.3333, 0.5, 0.4393], ["Si", 0.5, 0.8333, 0.4393], ["Si", 0.5, 0.3333, 0.4393], ["Si", 0.6667, 0.6667, 0.4393], ["Si", 0.8333, 0.0, 0.4393], ["Si", 0.6667, 0.1667, 0.4393], ["Si", 0.8333, 0.5, 0.4393], ["Si", 0.0, 0.8333, 0.4393], ["Si", 0.0, 0.3333, 0.4393], ["C", 1.0, 0.5, 0.4255], ["C", 0.1667, 0.8333, 0.4255], ["C", 0.0, 0.0, 0.4255], ["C", 0.1667, 0.3333, 0.4255], ["C", 0.3333, 0.6667, 0.4255], ["C", 0.3333, 0.1667, 0.4255], ["C", 0.5, 0.5, 0.4255], ["C", 0.6667, 0.8333, 0.4255], ["C", 0.5, 1.0, 0.4255], ["C", 0.6667, 0.3333, 0.4255], ["C", 0.8333, 0.6667, 0.4255], ["C", 0.8333, 0.1667, 0.4255], ["Si", 1.0, 0.5, 0.3836], ["Si", 0.1667, 0.8333, 0.3836], ["Si", 0.0, 0.0, 0.3836], ["Si", 0.1667, 0.3333, 0.3836], ["Si", 0.3333, 0.6667, 0.3836], ["Si", 0.3333, 0.1667, 0.3836], ["Si", 0.5, 0.5, 0.3836], ["Si", 0.6667, 0.8333, 0.3836], ["Si", 0.5, 1.0, 0.3836], ["Si", 0.6667, 0.3333, 0.3836], ["Si", 0.8333, 0.6667, 0.3836], ["Si", 0.8333, 0.1667, 0.3836], ["C", 0.1667, 0.6667, 0.3696], ["C", 0.3333, 0.0, 0.3696], ["C", 0.1667, 0.1667, 0.3696], ["C", 0.3333, 0.5, 0.3696], ["C", 0.5, 0.8333, 0.3696], ["C", 0.5, 0.3333, 0.3696], ["C", 0.6667, 0.6667, 0.3696], ["C", 0.8333, 0.0, 0.3696], ["C", 0.6667, 0.1667, 0.3696], ["C", 0.8333, 0.5, 0.3696], ["C", 0.0, 0.8333, 0.3696], ["C", 0.0, 0.3333, 0.3696], ["H", 0.1667, 0.6667, 0.3459], ["H", 0.3333, 0.0, 0.3459], ["H", 0.1667, 0.1667, 0.3459], ["H", 0.3333, 0.5, 0.3459], ["H", 0.5, 0.8333, 0.3459], ["H", 0.5, 0.3333, 0.3459], ["H", 0.6667, 0.6667, 0.3459], ["H", 0.8333, 0.0, 0.3459], ["H", 0.6667, 0.1667, 0.3459], ["H", 0.8333, 0.5, 0.3459], ["H", 0.0, 0.8333, 0.3459], ["H", 0.0, 0.3333, 0.3459], ["Si", 0.9997, 0.5033, 0.0017], ["Si", 0.1697, 0.8388, 0.0008], ["Si", 0.0019, 0.0003, 0.0007], ["Si", 0.1716, 0.3393, 0.9999], ["Si", 0.3409, 0.6741, 0.9976], ["Si", 0.3377, 0.1697, 0.9991], ["Si", 0.5014, 0.5009, 0.9983], ["Si", 0.6688, 0.8378, 0.9993], ["Si", 0.5032, 0.0048, 0.001], ["Si", 0.6671, 0.3354, 0.0021], ["Si", 0.8373, 0.6715, 0.9982], ["Si", 0.8404, 0.1698, 0.001], ["C", 0.1708, 0.6686, 0.013], ["C", 0.3376, 0.0051, 0.0148], ["C", 0.169, 0.1698, 0.0127], ["C", 0.3368, 0.5056, 0.0127], ["C", 0.5026, 0.8368, 0.0137], ["C", 0.5013, 0.3358, 0.0143], ["C", 0.6682, 0.6694, 0.0122], ["C", 0.8365, 0.0028, 0.0142], ["C", 0.6725, 0.1696, 0.0138], ["C", 0.834, 0.5038, 0.0145], ["C", 0.0011, 0.8358, 0.0145], ["C", 0.0038, 0.3371, 0.0142], ["Si", 0.1681, 0.667, 0.0553], ["Si", 0.334, 0.0012, 0.0559], ["Si", 0.1673, 0.1671, 0.0553], ["Si", 0.3341, 0.5016, 0.0551], ["Si", 0.4998, 0.8331, 0.0555], ["Si", 0.4999, 0.3339, 0.0558], ["Si", 0.6669, 0.6669, 0.0548], ["Si", 0.8337, 0.0001, 0.056], ["Si", 0.6675, 0.1668, 0.056], ["Si", 0.8334, 0.5014, 0.056], ["Si", 0.9997, 0.8336, 0.0558], ["Si", 0.0008, 0.3339, 0.0561], ["C", 0.1667, 0.5, 0.0695], ["C", 0.3333, 0.8333, 0.0695], ["C", 0.1667, 1.0, 0.0695], ["C", 0.3333, 0.3333, 0.0695], ["C", 0.5, 0.6667, 0.0695], ["C", 0.5, 0.1667, 0.0695], ["C", 0.6667, 0.5, 0.0695], ["C", 0.8333, 0.8333, 0.0695], ["C", 0.6667, 1.0, 0.0695], ["C", 0.8333, 0.3333, 0.0695], ["C", 0.0, 0.6667, 0.0695], ["C", 0.0, 0.1667, 0.0695], ["Si", 0.1667, 0.5, 0.1114], ["Si", 0.3333, 0.8333, 0.1114], ["Si", 0.1667, 1.0, 0.1114], ["Si", 0.3333, 0.3333, 0.1114], ["Si", 0.5, 0.6667, 0.1114], ["Si", 0.5, 0.1667, 0.1114], ["Si", 0.6667, 0.5, 0.1114], ["Si", 0.8333, 0.8333, 0.1114], ["Si", 0.6667, 1.0, 0.1114], ["Si", 0.8333, 0.3333, 0.1114], ["Si", 0.0, 0.6667, 0.1114], ["Si", 0.0, 0.1667, 0.1114], ["C", 0.1667, 0.6667, 0.1254], ["C", 0.3333, 0.0, 0.1254], ["C", 0.1667, 0.1667, 0.1254], ["C", 0.3333, 0.5, 0.1254], ["C", 0.5, 0.8333, 0.1254], ["C", 0.5, 0.3333, 0.1254], ["C", 0.6667, 0.6667, 0.1254], ["C", 0.8333, 0.0, 0.1254], ["C", 0.6667, 0.1667, 0.1254], ["C", 0.8333, 0.5, 0.1254], ["C", 0.0, 0.8333, 0.1254], ["C", 0.0, 0.3333, 0.1254], ["Si", 0.1667, 0.6667, 0.1672], ["Si", 0.3333, 0.0, 0.1672], ["Si", 0.1667, 0.1667, 0.1672], ["Si", 0.3333, 0.5, 0.1672], ["Si", 0.5, 0.8333, 0.1672], ["Si", 0.5, 0.3333, 0.1672], ["Si", 0.6667, 0.6667, 0.1672], ["Si", 0.8333, 0.0, 0.1672], ["Si", 0.6667, 0.1667, 0.1672], ["Si", 0.8333, 0.5, 0.1672], ["Si", 0.0, 0.8333, 0.1672], ["Si", 0.0, 0.3333, 0.1672], ["C", 1.0, 0.5, 0.181], ["C", 0.1667, 0.8333, 0.181], ["C", 0.0, 0.0, 0.181], ["C", 0.1667, 0.3333, 0.181], ["C", 0.3333, 0.6667, 0.181], ["C", 0.3333, 0.1667, 0.181], ["C", 0.5, 0.5, 0.181], ["C", 0.6667, 0.8333, 0.181], ["C", 0.5, 1.0, 0.181], ["C", 0.6667, 0.3333, 0.181], ["C", 0.8333, 0.6667, 0.181], ["C", 0.8333, 0.1667, 0.181], ["Si", 1.0, 0.5, 0.2229], ["Si", 0.1667, 0.8333, 0.2229], ["Si", 0.0, 0.0, 0.2229], ["Si", 0.1667, 0.3333, 0.2229], ["Si", 0.3333, 0.6667, 0.2229], ["Si", 0.3333, 0.1667, 0.2229], ["Si", 0.5, 0.5, 0.2229], ["Si", 0.6667, 0.8333, 0.2229], ["Si", 0.5, 1.0, 0.2229], ["Si", 0.6667, 0.3333, 0.2229], ["Si", 0.8333, 0.6667, 0.2229], ["Si", 0.8333, 0.1667, 0.2229], ["C", 0.1667, 0.6667, 0.2368], ["C", 0.3333, 0.0, 0.2368], ["C", 0.1667, 0.1667, 0.2368], ["C", 0.3333, 0.5, 0.2368], ["C", 0.5, 0.8333, 0.2368], ["C", 0.5, 0.3333, 0.2368], ["C", 0.6667, 0.6667, 0.2368], ["C", 0.8333, 0.0, 0.2368], ["C", 0.6667, 0.1667, 0.2368], ["C", 0.8333, 0.5, 0.2368], ["C", 0.0, 0.8333, 0.2368], ["C", 0.0, 0.3333, 0.2368], ["H", 0.1667, 0.6667, 0.2605], ["H", 0.3333, 0.0, 0.2605], ["H", 0.1667, 0.1667, 0.2605], ["H", 0.3333, 0.5, 0.2605], ["H", 0.5, 0.8333, 0.2605], ["H", 0.5, 0.3333, 0.2605], ["H", 0.6667, 0.6667, 0.2605], ["H", 0.8333, 0.0, 0.2605], ["H", 0.6667, 0.1667, 0.2605], ["H", 0.8333, 0.5, 0.2605], ["H", 0.0, 0.8333, 0.2605], ["H", 0.0, 0.3333, 0.2605], ["N", 0.1712, 0.8348, 0.6464], ["Al", 0.6777, 0.7221, 0.6635], ["O", 0.4863, 0.3001, 0.909], ["O", 0.6961, 0.1266, 0.9112], ["O", 0.3667, 0.0148, 0.7505], ["O", 0.9711, 0.2757, 0.7566], ["O", 0.4816, 0.7709, 0.8308], ["O", 0.101, 0.7152, 0.7061], ["O", 0.212, 0.247, 0.6949], ["O", 0.8689, 0.173, 0.963], ["O", 0.2514, 0.1008, 0.8054], ["N", 0.5265, 0.8019, 0.8903], ["O", 0.8235, 0.9984, 0.8531], ["Al", 0.7045, 0.8691, 0.825], ["Zr", 0.1996, 0.8915, 0.8204], ["Al", 0.0114, 0.3478, 0.9476], ["O", 0.0937, 0.1965, 0.8516], ["O", 0.6701, 0.846, 0.6405], ["Al", 0.4861, 0.3921, 0.737], ["O", 0.7921, 0.4627, 0.6953], ["O", 0.1636, 0.347, 0.963], ["Zr", 0.5637, 0.1847, 0.9286], ["O", 0.2679, 0.528, 0.8501], ["O", 0.4871, 0.0092, 0.6427], ["Al", 0.06, 0.1143, 0.674], ["Al", 0.2833, 0.6276, 0.8168], ["Al", 0.3381, 0.0117, 0.6584], ["Zr", 0.151, 0.3636, 0.8807], ["O", 0.5282, 0.543, 0.6435], ["N", 0.8563, 0.6713, 0.9604], ["O", 0.9423, 0.359, 0.8109], ["Al", 0.7062, 0.0006, 0.8867], ["Al", 0.4527, 0.8715, 0.861], ["O", 0.6813, 0.8639, 0.9636], ["Al", 0.4943, 0.1065, 0.7208], ["O", 0.7222, 0.7897, 0.7915], ["O", 0.8277, 0.5942, 0.8062], ["Zr", 0.0931, 0.3156, 0.7194], ["O", 0.0849, 0.0549, 0.7467], ["Al", 0.8113, 0.5147, 0.6584], ["N", 0.3317, 0.3002, 0.7641], ["Al", 0.8161, 0.4181, 0.8205], ["O", 0.9734, 0.4761, 0.9647], ["Al", 0.8696, 0.6825, 0.8477], ["O", 0.9834, 0.9827, 0.963], ["O", 0.1584, 0.2038, 0.9057], ["Zr", 0.4464, 0.1777, 0.7831], ["Al", 0.1574, 0.1491, 0.78], ["O", 0.3473, 0.185, 0.9633], ["Al", 0.6078, 0.1031, 0.8211], ["O", 0.7373, 0.0556, 0.8059], ["Al", 0.3826, 0.4702, 0.7826], ["Zr", 0.8225, 0.2738, 0.6783], ["O", 0.8479, 0.9864, 0.9085], ["Al", 0.9334, 0.5649, 0.7219], ["O", 0.7688, 0.9767, 0.7464], ["O", 0.6054, 0.0435, 0.8574], ["O", 0.4265, 0.998, 0.8093], ["O", 0.0031, 0.9997, 0.6413], ["Al", 0.8213, 0.4961, 0.9483], ["O", 0.3606, 0.7048, 0.9604], ["O", 0.865, 0.5103, 0.8569], ["O", 0.2542, 0.5148, 0.6972], ["Zr", 0.1459, 0.9211, 0.7307], ["Al", 0.0131, 0.8479, 0.6588], ["O", 0.3756, 0.0023, 0.9172], ["Al", 0.748, 0.9962, 0.7075], ["N", 0.1744, 0.8494, 0.9642], ["O", 0.6736, 0.3371, 0.9655], ["O", 0.1647, 0.3117, 0.6434], ["N", 0.9776, 0.499, 0.6472], ["O", 0.5579, 0.2755, 0.74], ["Al", 0.8786, 0.3931, 0.8864], ["N", 0.9275, 0.1538, 0.6941], ["O", 0.0004, 0.1313, 0.7985], ["Zr", 0.352, 0.3337, 0.9317], ["O", 0.7796, 0.4139, 0.9142], ["Al", 0.8346, 0.999, 0.9466], ["O", 0.3274, 0.1605, 0.6429], ["N", 0.6373, 0.2785, 0.8094], ["N", 0.028, 0.864, 0.8493], ["O", 0.68, 0.3442, 0.6438], ["Zr", 0.4876, 0.6125, 0.8641], ["Al", 0.333, 0.867, 0.9469], ["Zr", 0.7283, 0.7555, 0.7421], ["O", 0.346, 0.029, 0.6966], ["O", 0.9739, 0.5322, 0.7603], ["O", 0.6526, 0.1042, 0.7054], ["Al", 0.6586, 0.6126, 0.8071], ["O", 0.3173, 0.6433, 0.6441], ["Al", 0.2235, 0.8705, 0.8971], ["O", 0.9174, 0.2822, 0.864], ["Zr", 0.3504, 0.4331, 0.6725], ["O", 0.1591, 0.6869, 0.8168], ["N", 0.7004, 0.6921, 0.847], ["Zr", 0.0123, 0.01, 0.8775], ["Al", 0.052, 0.4401, 0.7793], ["O", 0.4961, 0.461, 0.702], ["O", 0.1073, 0.8422, 0.7776], ["O", 0.4991, 0.0094, 0.9647], ["Al", 0.0187, 0.84, 0.947], ["O", 0.8253, 0.1769, 0.6415], ["N", 0.831, 0.6894, 0.6475], ["Al", 0.952, 0.6753, 0.7747], ["O", 0.2505, 0.735, 0.915], ["O", 0.0691, 0.8836, 0.9089], ["Al", 0.8589, 0.1028, 0.7739], ["O", 0.5669, 0.5554, 0.7616], ["Zr", 0.1576, 0.6197, 0.6736], ["Al", 0.3824, 0.6769, 0.9188], ["O", 0.2935, 0.878, 0.862], ["N", 0.2476, 0.5226, 0.783], ["O", 0.0275, 0.4036, 0.911], ["N", 0.6914, 0.803, 0.6999], ["N", 0.3577, 0.5035, 0.9037], ["O", 0.9964, 0.4311, 0.7049], ["N", 0.8865, 0.7061, 0.7393], ["Al", 0.9363, 0.1874, 0.832], ["O", 0.0525, 0.9513, 0.6911], ["O", 0.4744, 0.5031, 0.8169], ["O", 0.483, 0.4868, 0.9628]]}, "structure_after_r2scan": {"lattice_angstrom": [[9.228, 5.328, 0.0], [-9.228, 5.328, 0.0], [0.0, 0.0, 45.19]], "sites_fractional": [["Si", 0.9967, 0.4986, 0.6076], ["Si", 0.1666, 0.8317, 0.6063], ["Si", 0.9964, 0.9985, 0.6059], ["Si", 0.164, 0.335, 0.6062], ["Si", 0.3296, 0.6663, 0.6074], ["Si", 0.3305, 0.1664, 0.6059], ["Si", 0.4996, 0.5046, 0.6061], ["Si", 0.6642, 0.835, 0.6062], ["Si", 0.4978, 0.0015, 0.6069], ["Si", 0.6635, 0.3289, 0.6062], ["Si", 0.8265, 0.6642, 0.6062], ["Si", 0.8306, 0.1671, 0.6057], ["C", 0.1638, 0.6645, 0.5926], ["C", 0.3315, 0.0009, 0.592], ["C", 0.1636, 0.1662, 0.593], ["C", 0.3325, 0.5012, 0.5926], ["C", 0.4968, 0.8338, 0.5933], ["C", 0.498, 0.3346, 0.5934], ["C", 0.6645, 0.6678, 0.592], ["C", 0.832, 0.0007, 0.5925], ["C", 0.664, 0.1651, 0.592], ["C", 0.8299, 0.499, 0.5928], ["C", 0.9963, 0.831, 0.5928], ["C", 0.9978, 0.3337, 0.5926], ["Si", 0.1661, 0.6659, 0.551], ["Si", 0.333, 0.0, 0.5507], ["Si", 0.1659, 0.1663, 0.5509], ["Si", 0.3333, 0.5006, 0.5509], ["Si", 0.499, 0.8333, 0.5512], ["Si", 0.4997, 0.3336, 0.551], ["Si", 0.6663, 0.6666, 0.5505], ["Si", 0.8332, 0.0002, 0.5507], ["Si", 0.666, 0.1662, 0.5506], ["Si", 0.8331, 0.5, 0.5509], ["Si", 0.9991, 0.8324, 0.5508], ["Si", 0.9997, 0.3338, 0.5509], ["C", 0.1667, 0.5, 0.5369], ["C", 0.3333, 0.8333, 0.5369], ["C", 0.1667, 1.0, 0.5369], ["C", 0.3333, 0.3333, 0.5369], ["C", 0.5, 0.6667, 0.5369], ["C", 0.5, 0.1667, 0.5369], ["C", 0.6667, 0.5, 0.5369], ["C", 0.8333, 0.8333, 0.5369], ["C", 0.6667, 1.0, 0.5369], ["C", 0.8333, 0.3333, 0.5369], ["C", 0.0, 0.6667, 0.5369], ["C", 0.0, 0.1667, 0.5369], ["Si", 0.1667, 0.5, 0.495], ["Si", 0.3333, 0.8333, 0.495], ["Si", 0.1667, 1.0, 0.495], ["Si", 0.3333, 0.3333, 0.495], ["Si", 0.5, 0.6667, 0.495], ["Si", 0.5, 0.1667, 0.495], ["Si", 0.6667, 0.5, 0.495], ["Si", 0.8333, 0.8333, 0.495], ["Si", 0.6667, 1.0, 0.495], ["Si", 0.8333, 0.3333, 0.495], ["Si", 0.0, 0.6667, 0.495], ["Si", 0.0, 0.1667, 0.495], ["C", 0.1667, 0.6667, 0.481], ["C", 0.3333, 0.0, 0.481], ["C", 0.1667, 0.1667, 0.481], ["C", 0.3333, 0.5, 0.481], ["C", 0.5, 0.8333, 0.481], ["C", 0.5, 0.3333, 0.481], ["C", 0.6667, 0.6667, 0.481], ["C", 0.8333, 0.0, 0.481], ["C", 0.6667, 0.1667, 0.481], ["C", 0.8333, 0.5, 0.481], ["C", 0.0, 0.8333, 0.481], ["C", 0.0, 0.3333, 0.481], ["Si", 0.1667, 0.6667, 0.4393], ["Si", 0.3333, 0.0, 0.4393], ["Si", 0.1667, 0.1667, 0.4393], ["Si", 0.3333, 0.5, 0.4393], ["Si", 0.5, 0.8333, 0.4393], ["Si", 0.5, 0.3333, 0.4393], ["Si", 0.6667, 0.6667, 0.4393], ["Si", 0.8333, 0.0, 0.4393], ["Si", 0.6667, 0.1667, 0.4393], ["Si", 0.8333, 0.5, 0.4393], ["Si", 0.0, 0.8333, 0.4393], ["Si", 0.0, 0.3333, 0.4393], ["C", 1.0, 0.5, 0.4255], ["C", 0.1667, 0.8333, 0.4255], ["C", 0.0, 0.0, 0.4255], ["C", 0.1667, 0.3333, 0.4255], ["C", 0.3333, 0.6667, 0.4255], ["C", 0.3333, 0.1667, 0.4255], ["C", 0.5, 0.5, 0.4255], ["C", 0.6667, 0.8333, 0.4255], ["C", 0.5, 1.0, 0.4255], ["C", 0.6667, 0.3333, 0.4255], ["C", 0.8333, 0.6667, 0.4255], ["C", 0.8333, 0.1667, 0.4255], ["Si", 1.0, 0.5, 0.3836], ["Si", 0.1667, 0.8333, 0.3836], ["Si", 0.0, 0.0, 0.3836], ["Si", 0.1667, 0.3333, 0.3836], ["Si", 0.3333, 0.6667, 0.3836], ["Si", 0.3333, 0.1667, 0.3836], ["Si", 0.5, 0.5, 0.3836], ["Si", 0.6667, 0.8333, 0.3836], ["Si", 0.5, 1.0, 0.3836], ["Si", 0.6667, 0.3333, 0.3836], ["Si", 0.8333, 0.6667, 0.3836], ["Si", 0.8333, 0.1667, 0.3836], ["C", 0.1667, 0.6667, 0.3696], ["C", 0.3333, 0.0, 0.3696], ["C", 0.1667, 0.1667, 0.3696], ["C", 0.3333, 0.5, 0.3696], ["C", 0.5, 0.8333, 0.3696], ["C", 0.5, 0.3333, 0.3696], ["C", 0.6667, 0.6667, 0.3696], ["C", 0.8333, 0.0, 0.3696], ["C", 0.6667, 0.1667, 0.3696], ["C", 0.8333, 0.5, 0.3696], ["C", 0.0, 0.8333, 0.3696], ["C", 0.0, 0.3333, 0.3696], ["H", 0.1667, 0.6667, 0.3459], ["H", 0.3333, 0.0, 0.3459], ["H", 0.1667, 0.1667, 0.3459], ["H", 0.3333, 0.5, 0.3459], ["H", 0.5, 0.8333, 0.3459], ["H", 0.5, 0.3333, 0.3459], ["H", 0.6667, 0.6667, 0.3459], ["H", 0.8333, 0.0, 0.3459], ["H", 0.6667, 0.1667, 0.3459], ["H", 0.8333, 0.5, 0.3459], ["H", 0.0, 0.8333, 0.3459], ["H", 0.0, 0.3333, 0.3459], ["Si", 0.9992, 0.4991, 0.0015], ["Si", 0.17, 0.8354, 0.0009], ["Si", 0.0013, 0.9965, 0.0006], ["Si", 0.1708, 0.3353, 0.0003], ["Si", 0.34, 0.6702, 0.9983], ["Si", 0.3383, 0.1658, 0.9996], ["Si", 0.4999, 0.4973, 0.9985], ["Si", 0.6678, 0.8337, 0.9992], ["Si", 0.5029, 0.0015, 0.0009], ["Si", 0.6659, 0.3318, 0.0021], ["Si", 0.8364, 0.6667, 0.998], ["Si", 0.8381, 0.1645, 0.0009], ["C", 0.1695, 0.6649, 0.0131], ["C", 0.3376, 0.0015, 0.015], ["C", 0.1687, 0.1662, 0.0127], ["C", 0.3359, 0.5022, 0.0131], ["C", 0.5025, 0.8341, 0.0138], ["C", 0.5011, 0.3331, 0.0145], ["C", 0.6677, 0.666, 0.0121], ["C", 0.836, 0.9991, 0.0141], ["C", 0.6715, 0.1664, 0.0137], ["C", 0.8337, 0.4999, 0.0143], ["C", 0.0007, 0.8323, 0.0144], ["C", 0.0023, 0.3328, 0.0141], ["Si", 0.1676, 0.6661, 0.0554], ["Si", 0.3341, 0.0006, 0.056], ["Si", 0.1671, 0.1663, 0.0553], ["Si", 0.3339, 0.501, 0.0552], ["Si", 0.4999, 0.8328, 0.0555], ["Si", 0.5, 0.3334, 0.0558], ["Si", 0.6668, 0.6663, 0.0547], ["Si", 0.8336, 0.9996, 0.0559], ["Si", 0.6674, 0.1662, 0.0559], ["Si", 0.8332, 0.5007, 0.0559], ["Si", 0.9996, 0.8329, 0.0557], ["Si", 0.0004, 0.3331, 0.056], ["C", 0.1667, 0.5, 0.0695], ["C", 0.3333, 0.8333, 0.0695], ["C", 0.1667, 1.0, 0.0695], ["C", 0.3333, 0.3333, 0.0695], ["C", 0.5, 0.6667, 0.0695], ["C", 0.5, 0.1667, 0.0695], ["C", 0.6667, 0.5, 0.0695], ["C", 0.8333, 0.8333, 0.0695], ["C", 0.6667, 1.0, 0.0695], ["C", 0.8333, 0.3333, 0.0695], ["C", 0.0, 0.6667, 0.0695], ["C", 0.0, 0.1667, 0.0695], ["Si", 0.1667, 0.5, 0.1114], ["Si", 0.3333, 0.8333, 0.1114], ["Si", 0.1667, 1.0, 0.1114], ["Si", 0.3333, 0.3333, 0.1114], ["Si", 0.5, 0.6667, 0.1114], ["Si", 0.5, 0.1667, 0.1114], ["Si", 0.6667, 0.5, 0.1114], ["Si", 0.8333, 0.8333, 0.1114], ["Si", 0.6667, 1.0, 0.1114], ["Si", 0.8333, 0.3333, 0.1114], ["Si", 0.0, 0.6667, 0.1114], ["Si", 0.0, 0.1667, 0.1114], ["C", 0.1667, 0.6667, 0.1254], ["C", 0.3333, 0.0, 0.1254], ["C", 0.1667, 0.1667, 0.1254], ["C", 0.3333, 0.5, 0.1254], ["C", 0.5, 0.8333, 0.1254], ["C", 0.5, 0.3333, 0.1254], ["C", 0.6667, 0.6667, 0.1254], ["C", 0.8333, 0.0, 0.1254], ["C", 0.6667, 0.1667, 0.1254], ["C", 0.8333, 0.5, 0.1254], ["C", 0.0, 0.8333, 0.1254], ["C", 0.0, 0.3333, 0.1254], ["Si", 0.1667, 0.6667, 0.1672], ["Si", 0.3333, 0.0, 0.1672], ["Si", 0.1667, 0.1667, 0.1672], ["Si", 0.3333, 0.5, 0.1672], ["Si", 0.5, 0.8333, 0.1672], ["Si", 0.5, 0.3333, 0.1672], ["Si", 0.6667, 0.6667, 0.1672], ["Si", 0.8333, 0.0, 0.1672], ["Si", 0.6667, 0.1667, 0.1672], ["Si", 0.8333, 0.5, 0.1672], ["Si", 0.0, 0.8333, 0.1672], ["Si", 0.0, 0.3333, 0.1672], ["C", 1.0, 0.5, 0.181], ["C", 0.1667, 0.8333, 0.181], ["C", 0.0, 0.0, 0.181], ["C", 0.1667, 0.3333, 0.181], ["C", 0.3333, 0.6667, 0.181], ["C", 0.3333, 0.1667, 0.181], ["C", 0.5, 0.5, 0.181], ["C", 0.6667, 0.8333, 0.181], ["C", 0.5, 1.0, 0.181], ["C", 0.6667, 0.3333, 0.181], ["C", 0.8333, 0.6667, 0.181], ["C", 0.8333, 0.1667, 0.181], ["Si", 1.0, 0.5, 0.2229], ["Si", 0.1667, 0.8333, 0.2229], ["Si", 0.0, 0.0, 0.2229], ["Si", 0.1667, 0.3333, 0.2229], ["Si", 0.3333, 0.6667, 0.2229], ["Si", 0.3333, 0.1667, 0.2229], ["Si", 0.5, 0.5, 0.2229], ["Si", 0.6667, 0.8333, 0.2229], ["Si", 0.5, 1.0, 0.2229], ["Si", 0.6667, 0.3333, 0.2229], ["Si", 0.8333, 0.6667, 0.2229], ["Si", 0.8333, 0.1667, 0.2229], ["C", 0.1667, 0.6667, 0.2368], ["C", 0.3333, 0.0, 0.2368], ["C", 0.1667, 0.1667, 0.2368], ["C", 0.3333, 0.5, 0.2368], ["C", 0.5, 0.8333, 0.2368], ["C", 0.5, 0.3333, 0.2368], ["C", 0.6667, 0.6667, 0.2368], ["C", 0.8333, 0.0, 0.2368], ["C", 0.6667, 0.1667, 0.2368], ["C", 0.8333, 0.5, 0.2368], ["C", 0.0, 0.8333, 0.2368], ["C", 0.0, 0.3333, 0.2368], ["H", 0.1667, 0.6667, 0.2605], ["H", 0.3333, 0.0, 0.2605], ["H", 0.1667, 0.1667, 0.2605], ["H", 0.3333, 0.5, 0.2605], ["H", 0.5, 0.8333, 0.2605], ["H", 0.5, 0.3333, 0.2605], ["H", 0.6667, 0.6667, 0.2605], ["H", 0.8333, 0.0, 0.2605], ["H", 0.6667, 0.1667, 0.2605], ["H", 0.8333, 0.5, 0.2605], ["H", 0.0, 0.8333, 0.2605], ["H", 0.0, 0.3333, 0.2605], ["N", 0.1697, 0.839, 0.644], ["Al", 0.6577, 0.6869, 0.6625], ["O", 0.4802, 0.2919, 0.9099], ["O", 0.6965, 0.1337, 0.9043], ["O", 0.3377, 0.959, 0.7502], ["O", 0.9581, 0.2266, 0.7559], ["O", 0.4726, 0.729, 0.8315], ["O", 0.0975, 0.6635, 0.7063], ["O", 0.1679, 0.1756, 0.6923], ["O", 0.8639, 0.1628, 0.9626], ["O", 0.2257, 0.046, 0.8052], ["N", 0.5177, 0.7777, 0.8911], ["O", 0.802, 0.9468, 0.8504], ["Al", 0.6747, 0.837, 0.821], ["Zr", 0.1782, 0.8371, 0.8205], ["Al", 0.0082, 0.3369, 0.9482], ["O", 0.0824, 0.146, 0.8521], ["O", 0.6666, 0.8275, 0.6417], ["Al", 0.4644, 0.3368, 0.7356], ["O", 0.7856, 0.4215, 0.6945], ["O", 0.1617, 0.34, 0.9635], ["Zr", 0.5586, 0.1818, 0.9286], ["O", 0.2634, 0.4756, 0.85], ["O", 0.4875, 0.0127, 0.6427], ["Al", 0.0009, 0.0327, 0.6803], ["Al", 0.2714, 0.5731, 0.8174], ["Al", 0.3305, 0.0009, 0.658], ["Zr", 0.134, 0.3212, 0.8816], ["O", 0.5084, 0.5194, 0.6436], ["N", 0.8569, 0.664, 0.9602], ["O", 0.9219, 0.3022, 0.8108], ["Al", 0.6983, 0.9799, 0.8849], ["Al", 0.4386, 0.8347, 0.8607], ["O", 0.6801, 0.8569, 0.9636], ["Al", 0.4649, 0.0555, 0.7213], ["O", 0.7048, 0.7326, 0.7946], ["O", 0.811, 0.54, 0.8076], ["Zr", 0.08, 0.27, 0.7181], ["O", 0.0586, 0.9952, 0.7474], ["Al", 0.8124, 0.4906, 0.6582], ["N", 0.3088, 0.2478, 0.763], ["Al", 0.7945, 0.3621, 0.8207], ["O", 0.9731, 0.4688, 0.9644], ["Al", 0.8523, 0.6148, 0.8534], ["O", 0.9822, 0.9753, 0.9629], ["O", 0.1548, 0.1833, 0.908], ["Zr", 0.4223, 0.1271, 0.783], ["Al", 0.1361, 0.0981, 0.7796], ["O", 0.3503, 0.1757, 0.9637], ["Al", 0.5862, 0.0552, 0.8186], ["O", 0.7055, 0.0009, 0.8019], ["Al", 0.3708, 0.4264, 0.7802], ["Zr", 0.793, 0.225, 0.68], ["O", 0.8364, 0.9699, 0.9078], ["Al", 0.9262, 0.5189, 0.7214], ["O", 0.7427, 0.9212, 0.7472], ["O", 0.5939, 0.0031, 0.8547], ["O", 0.4043, 0.946, 0.8081], ["O", 0.9926, 0.9781, 0.6428], ["Al", 0.8208, 0.4881, 0.9478], ["O", 0.3595, 0.6988, 0.9613], ["O", 0.84, 0.4384, 0.8577], ["O", 0.2486, 0.4505, 0.6965], ["Zr", 0.1192, 0.8607, 0.7316], ["Al", 0.001, 0.8141, 0.657], ["O", 0.377, 0.9915, 0.9163], ["Al", 0.7116, 0.9412, 0.7091], ["N", 0.1765, 0.8459, 0.9643], ["O", 0.6711, 0.3324, 0.9656], ["O", 0.1718, 0.3426, 0.6421], ["N", 0.9817, 0.4933, 0.646], ["O", 0.5373, 0.2218, 0.7415], ["Al", 0.8404, 0.3172, 0.8891], ["N", 0.889, 0.0989, 0.6965], ["O", 0.9783, 0.0803, 0.7983], ["Zr", 0.3417, 0.3209, 0.9335], ["O", 0.7758, 0.3976, 0.9148], ["Al", 0.8334, 0.988, 0.9462], ["O", 0.331, 0.1653, 0.6431], ["N", 0.616, 0.2295, 0.8077], ["N", 0.0031, 0.8036, 0.8507], ["O", 0.6736, 0.3308, 0.6425], ["Zr", 0.4793, 0.5785, 0.8675], ["Al", 0.3343, 0.8602, 0.947], ["Zr", 0.7088, 0.7039, 0.7421], ["O", 0.324, 0.002, 0.6962], ["O", 0.9557, 0.4787, 0.7603], ["O", 0.6191, 0.0489, 0.7061], ["Al", 0.6511, 0.5672, 0.814], ["O", 0.3151, 0.6566, 0.6437], ["Al", 0.2215, 0.8549, 0.8973], ["O", 0.9066, 0.2266, 0.8649], ["Zr", 0.334, 0.3461, 0.6697], ["O", 0.1541, 0.6398, 0.8204], ["N", 0.679, 0.6134, 0.8542], ["Zr", 0.9878, 0.9577, 0.8754], ["Al", 0.0342, 0.3873, 0.7792], ["O", 0.477, 0.3747, 0.6987], ["O", 0.0847, 0.7806, 0.7784], ["O", 0.5003, 0.0052, 0.9644], ["Al", 0.0189, 0.8318, 0.9474], ["O", 0.824, 0.1655, 0.6417], ["N", 0.8182, 0.6613, 0.6466], ["Al", 0.9257, 0.6168, 0.775], ["O", 0.2462, 0.7219, 0.9161], ["O", 0.0661, 0.867, 0.9091], ["Al", 0.8412, 0.0557, 0.7728], ["O", 0.5307, 0.5094, 0.7542], ["Zr", 0.158, 0.5638, 0.6737], ["Al", 0.3733, 0.6592, 0.9201], ["O", 0.2868, 0.8545, 0.8622], ["N", 0.2287, 0.4703, 0.7833], ["O", 0.0085, 0.3643, 0.9108], ["N", 0.6664, 0.7517, 0.7005], ["N", 0.3399, 0.4828, 0.9059], ["O", 0.9832, 0.3804, 0.7034], ["N", 0.8703, 0.6533, 0.739], ["Al", 0.9308, 0.1445, 0.8321], ["O", 0.0092, 0.8791, 0.6928], ["O", 0.4658, 0.4592, 0.8136], ["O", 0.4789, 0.4801, 0.9631]]}, "definitions": "The barrier for holes is the channel's valence edge less the insulator's, and that for electrons is the insulator's conduction edge less the channel's. By our own rule, the glass's valence edge passes over one filled level for every 20 anions, which in oxides usually puts it 0.2 to 0.7 eV under the highest, and with nitrogen can put it further. Its conduction edge passes over up to as many empty levels that are spread over fewer than ten atoms.", "run_times": ["r²SCAN and HSE06 on the channel's crystal (8 atoms): 8 s on 16 vCPUs (Intel Xeon).", "melt, quench and vibrations of the glass with PET-MAD, 6 runs (115 atoms): 2,243 to 3,361 s each on 4 vCPUs (AMD EPYC).", "r²SCAN relaxation of the glass in the DFT code, 6 runs (115 atoms): 124 to 427 s each on 16 vCPUs (AMD EPYC).", "levels of the glass in the DFT code, once with HSE06 and twice with dielectric-dependent PBE0, 6 runs (115 atoms): 169 to 324 s each on 16 vCPUs (AMD EPYC, Intel Xeon).", "melt and quench of the insulator on the channel with PET-MAD, 10 runs (289 atoms): 1,290 to 4,561 s each on 16 vCPUs (AMD EPYC).", "r²SCAN relaxation of the stack in the DFT code, 10 runs (385 atoms): 181 to 527 s each on 16 vCPUs (AMD EPYC, Intel Xeon)."]}